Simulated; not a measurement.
{"formula": "Mg3Sc2UN6", "space_group": "C2/m", "property": "refractive index and optical absorption", "method": {"name": "r²SCAN by independent particles, moved to HSE06's gap, without excitons, local fields, phonons or spin–orbit coupling", "program": "dft", "known_error": "In our tests on 54 crystals with direct gaps over 1.2 eV, it missed the refractive index measured below the gap by 3% on average, while Abbe numbers were about a quarter too high, and absorption near the edge was often only half the measured."}, "notes": ["With an empty 5f shell, the real absorption can begin far under HSE06's gap. UO₃'s begins about 1 eV under it (Wei et al., Chem. Sci. 16, 6744, 2025), and uranyl salts absorb from 2.5 eV (Skrodzki et al., Sci. Rep. 8, 11629, 2018), though our HSE06 gives UO₂F₂ a gap of 5.0 eV. If p, d or f levels of uranium form a band edge, spin–orbit coupling mixes them, which can brighten a weak or forbidden transition, though not one that parity forbids. r²SCAN misplaces the f levels of uranium, so the transitions from or to them are unreliable.", "The onsets share the error of HSE06's gap. In our three tests on gaps that end in an empty f level, HSE06 without spin–orbit coupling lay 0 to 1.1 eV above the measured optical gap.", "Coordinates of k are in the reciprocal axes of the conventional cell.", "The remaining notes are on the crystal's structure and ground state.", "In our tests against measurement, r²SCAN bound U₂N₃ too strongly, by 0.12 to 0.15 eV per atom, though it had UN's formation energy right.", "The gap in r²SCAN is typically 20 to 30% too narrow, by our tests.", "With spin–orbit coupling a gap in r²SCAN is usually too narrow, so it needn't be nearer the real one than the gap without."], "caution": "Some of these results are doubtful; see the notes after them.", "structure": {"cell": {"a": 5.587, "b": 9.693, "c": 5.438, "beta": 109.87}, "sites": [["Mg", "2a", 0, 0, 0], ["Mg", "4g", 0, 0.3284, 0], ["Sc", "4h", 0, 0.1664, 0.5], ["U", "2d", 0, 0.5, 0.5], ["N", "4i", 0.2531, 0, 0.7328], ["N", "8j", 0.2429, 0.3366, 0.739]], "relaxed_in": "r²SCAN", "starting_structure": "a calculated one from the Alexandria database"}, "values": {"refractive_index_at_long_wavelengths": 2.56, "electronic_permittivity": 6.57, "refractive_index_at_589_nm": 2.72, "refractive_index_at_589_nm_by_polarisation": {"perpendicular to the ab plane": 2.58, "along b": 2.77, "along a": 2.79}, "birefringence_at_long_wavelengths": 0.175, "birefringence_at_589_nm": 0.201, "abbe_number": null, "onset_of_direct_absorption_at_1_per_μm_eV": 2.91, "onset_above_band_gap_eV": 0.18, "onset_of_direct_absorption_at_10_per_μm_eV": 3.72, "direct_absorption_at_589_nm_per_μm": 0, "efficiency_of_an_ideal_solar_cell_0.5_μm_thick_by_direct_absorption_percent": 5.7}, "ground_state": {"method": "r²SCAN", "program": "dft", "energy_above_hull_meV_per_atom": 31, "magnetic_order": "none"}, "notes_on_the_results": {"notes": ["Every transition is moved up by 1.17 eV, which makes the least direct gap 2.73 eV, as in HSE06. That is also its band gap.", "The transition across r²SCAN's least direct gap, at the zone-boundary point k = (0, 1, 0.5), is forbidden or nearly so: its Kane energy 2|p|²/m is under 0.01 eV. No transition at that point up to 3.0 eV higher has a mean Kane energy of 1 eV.", "The polarisations' onsets lie close together: their spread, from where one reaches 1 per μm to where all do, is 0.03 eV.", "Up to 10 eV, the mean ε₂, smoothed by 0.1 eV, has peaks of 10 at 5.5 eV and 7.6 at 8.7 eV.", "The mean index rises by 0.1438 from 656 to 486 nm, for an Abbe number of 11.9, which doesn't count, since the crystal absorbs at or near those wavelengths.", "Sunlight (AM1.5G) offers 3.7 mA/cm² above the band gap of 2.73 eV, of which a film 500 nm thick on a mirror, with no reflection at its front, absorbs 2.6. With only the radiative loss of a perfect absorber with that gap, a film's efficiency would be 5.7%.", "Spin–orbit coupling, which is left out, narrows the least direct gap by 0.10 eV, and may move the onsets by as much."]}, "run_times": {"this_property": ["HSE06 single point with band energies (12 atoms, 80 k-points, bands at 6 k-points): 68 s on 16 vCPUs (Intel Xeon).", "r²SCAN single point with independent-particle optics (12 atoms, 5×5×5 k-mesh, 103 bands, k·p interpolation between the k-points): 91 s on 4 vCPUs (Intel Xeon).", "r²SCAN single point with independent-particle optics (12 atoms, 5×5×5 k-mesh, 1 k-point for the optics, 39 empty bands): 32 s on 4 vCPUs (Intel Xeon).", "Together these used 26 vCPU-minutes."]}}